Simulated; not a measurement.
{"formula": "Sn", "space_group": "Fd-3m", "property": "the optical frequencies, with the atoms that move in each", "method": {"name": "lattice dynamics at Γ, starting from the crystal as relaxed in r²SCAN+D3", "program": "our DFT code", "run_in": "r²SCAN+D3", "as_run": ["Our DFT code calculated the vibrations at Γ by perturbation theory in r²SCAN+D3, for the relaxed crystal."], "in_general": "The harmonic frequencies at the zone centre of the primitive cell are calculated in the ground state's own method and magnetic order, for a metal or an insulator. They leave out the longitudinal shift, anharmonicity and the rest of the zone, so they can't show that a crystal is stable. Against 15 or more crystals' measurements, r²SCAN's and HSE06's highest frequency was typically 2 or 3% off, more if soft. Our DFT code gives the force constants, or VASP the forces on displaced atoms, from which our own scripts take them. The scripts impose the crystal's symmetry and the acoustic sum rule, and find the modes."}, "notes": ["Our DFT code calculated the vibrations at Γ by perturbation theory in r²SCAN+D3, for the relaxed crystal."], "values": {"lowest_optical_vibration_at_Γ_in_cm⁻¹": 192, "highest_vibration_at_Γ_without_the_longitudinal_shift_in_cm⁻¹": 192}, "structure": {"origin_choice": 2, "cell": {"a": 6.535}, "sites": [["Sn", "8a", 0.125, 0.125, 0.125]], "relaxed_in": "r²SCAN+D3", "starting_structure": "a measured one from the Crystallography Open Database"}, "notes_on_the_results": {"notes": ["Optical vibrations at Γ in cm⁻¹: 192 (×3).", "The root mean square of all the frequencies at Γ, with the three acoustic ones as zero, is 136 cm⁻¹."]}, "run_times": {"this_calculation": ["Our DFT code, r²SCAN+D3 DFPT Γ-point phonons with their ground state (2 atoms, 14×14×14 k-mesh): 17 s on 16 vCPUs (Intel Xeon)."]}}